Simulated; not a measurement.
{"formula": "MnZn6", "space_group": "Fm-3m", "property": "magnetic moments under pressure", "method": {"name": "r²SCAN, from cells of slightly less and more volume with the shape and atoms relaxed, at 0 K", "program": "dft", "known_error": "In our tests of r²SCAN on three strongly magnetic metals, the net moment's fall with pressure was within 12% of the measured one in two of them, but three times too small in YFe₂, and in 29 crystals whose d ln m/d ln V was 1 or more, another meta-GGA found no magnetic order in half, and typically differed by a factor of two in the rest."}, "notes": ["The remaining notes are on the crystal's structure and ground state.", "r²SCAN can give a metal moments that are too large, or that the real one lacks, and can choose the wrong order."], "caution": "The crystal's structure or ground state is in some doubt; see the notes after the results.", "values": {"log_moment_slope_with_log_volume": 1.12, "hydrostatic_bulk_modulus_GPa": 82.9}, "structure": {"cell": {"a": 7.492}, "sites": [["Mn", "4a", 0, 0, 0], ["Zn", "24d", 0, 0.25, 0.25]], "relaxed_in": "r²SCAN", "starting_structure": "a calculated one, made by putting other elements into a structure from the Materials Project or the Crystallography Open Database and relaxing it with the learned potential PET-OMat"}, "ground_state": {"method": "r²SCAN", "program": "dft", "energy_above_hull_meV_per_atom": 19, "magnetic_order": "antiferromagnetic"}, "notes_on_the_results": {"notes": ["With 2% less and more volume (steps of 0.02 in ln V), and the shape and atoms relaxed, in the same magnetic order, the pressure changes by +1.74 and −1.58 GPa, which is a bulk modulus of 82.9 GPa.", "The integral of the spin density's size, which is 0.58 μB per atom, changes by −2.31% when squeezed and by +2.16% when stretched, so d ln m/d ln V is 1.12.", "The remaining notes are on the crystal's structure and ground state.", "In its magnetic order, a distortion strains the crystal by up to 2.6%, which is averaged out in the structure that is given."]}, "run_times": {"this_property": ["r²SCAN relaxation in a fixed cell, 5 runs (14 atoms, 567 k-points, spin-polarised, 1 step): 12 to 16 s each on 16 vCPUs (AMD EPYC), summing to 67 s."]}}